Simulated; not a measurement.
{"formula": "Ba3Ge2B6O16", "space_group": "P-1", "property": "Seebeck coefficient against doping and temperature", "of": {"carriers": "electrons"}, "method": {"name": "Boltzmann equation at a constant relaxation time, on HSE06's bands with spin–orbit coupling, as our own script fitted them to its levels and r²SCAN's", "program": "The DFT code and BoltzTraP2 26.3.1", "known_error": "In our only tests with gaps over 1 eV in r²SCAN, on three oxides and TiCoSb, whose gaps reach 2.2 eV, it fell short of all 14 measured coefficients, typically by a third. Our checks add no k-points between the lines that a note describes, so a value can occasionally be off by several times what they show, above all where many bands cross near an edge, as in a supercell."}, "notes": ["Each mass is that of one parabolic band with as many electrons and the same conductivity or Seebeck coefficient.", "The values without an axis are for grains of all orientations side by side. In so low a symmetry the axes are the conductivity's principal ones, which are found anew at each doping and temperature.", "While one sign of carrier conducts, the coefficient depends on how the relaxation time changes with energy, and not on its length. The second set of values has scattering in proportion to the density of states, which in doped crystals missed measurements by more, nearly always falling short, and sometimes had the wrong sign.", "The highest power factor is sought among the dopings of 10¹⁷ to 10²¹ per cm³ that give the coefficient the carriers' own sign, and leave the Fermi level within 0.5 eV of the gap.", "Doping only moves the Fermi level in the static crystal's bands, which is crude at 10²¹ per cm³. Phonon drag and polarons are left out, and whether the crystal can be so doped or so heated isn't calculated.", "The remaining notes are on the crystal's structure and ground state.", "The gap in r²SCAN is typically 20 to 30% too narrow, by our tests."], "values": {"net_doping_per_cm3": [1e+18, 1e+19, 1e+20, 1e+21], "seebeck_coefficient_microvolt_per_K": {"300 K": [-430, -237, -83, -17], "600 K": [-522, -326, -146, -33], "900 K": [-575, -378, -190, -49]}, "seebeck_coefficient_with_scattering_by_density_of_states_microvolt_per_K": {"300 K": [-382, -192, -51, 11], "600 K": [-469, -274, -99, 8], "900 K": [-519, -322, -136, 0]}, "seebeck_coefficient_by_axis_microvolt_per_K": {"best conducting": {"300 K": [-431, -238, -85, -25], "600 K": [-524, -328, -150, -49], "900 K": [-582, -385, -198, -70]}, "second": {"300 K": [-429, -237, -82, -6], "600 K": [-520, -324, -143, -13], "900 K": [-570, -373, -184, -28]}, "third": {"300 K": [-430, -237, -83, -15], "600 K": [-521, -324, -145, -27], "900 K": [-573, -376, -188, -33]}}, "conductivity_over_relaxation_time_1e18_per_ohm_m_s": {"300 K": [0.044, 0.44, 4.1, 26], "600 K": [0.042, 0.41, 3.9, 25], "900 K": [0.038, 0.38, 3.6, 24]}, "conductivity_over_relaxation_time_by_axis_1e18_per_ohm_m_s": {"best conducting": {"300 K": [0.049, 0.49, 4.6, 34], "600 K": [0.046, 0.46, 4.4, 33], "900 K": [0.044, 0.44, 4.2, 32]}, "second": {"300 K": [0.046, 0.45, 4.2, 23], "600 K": [0.042, 0.42, 4.0, 21], "900 K": [0.039, 0.38, 3.6, 20]}, "third": {"300 K": [0.039, 0.38, 3.6, 22], "600 K": [0.036, 0.36, 3.4, 21], "900 K": [0.033, 0.33, 3.1, 19]}}, "fermi_level_above_the_conduction_band_bottom_eV": {"300 K": [-0.06, 0.0, 0.12, 0.46], "600 K": [-0.18, -0.06, 0.1, 0.45], "900 K": [-0.33, -0.15, 0.06, 0.44]}, "conductivity_mass_in_electron_masses": {"300 K": [0.63, 0.64, 0.68, 1.1], "600 K": [0.68, 0.68, 0.72, 1.1], "900 K": [0.73, 0.74, 0.77, 1.2]}, "seebeck_mass_in_electron_masses": {"300 K": [0.61, 0.61, 0.63, 0.55], "600 K": [0.62, 0.62, 0.63, 0.55], "900 K": [0.63, 0.63, 0.63, 0.55]}, "highest_power_factor_over_relaxation_time_1e10_W_per_m_K2_s": {"300 K": 3.2, "600 K": 8.4, "900 K": 14}, "doping_at_that_power_factor_per_cm3": {"300 K": 4e+19, "600 K": 1e+20, "900 K": 2e+20}, "seebeck_coefficient_at_that_power_factor_microvolt_per_K": {"300 K": -136, "600 K": -141, "900 K": -151}, "gap_of_these_bands_eV": 6.3}, "structure": {"cell": {"a": 5.107, "b": 7.649, "c": 8.636, "alpha": 77.4, "beta": 77.34, "gamma": 88.23}, "sites": [["Ba", "1a", 0, 0, 0], ["Ba", "2i", 0.1185, 0.5788, 0.7406], ["Ge", "2i", 0.2708, 0.1696, 0.558], ["B", "2i", 0.3093, 0.7559, 0.2948], ["B", "2i", 0.4604, 0.3044, 0.9729], ["B", "2i", 0.4702, 0.0918, 0.2464], ["O", "2i", 0.0178, 0.7178, 0.3717], ["O", "2i", 0.1944, 0.3221, 0.9956], ["O", "2i", 0.2673, 0.1765, 0.3556], ["O", "2i", 0.2899, 0.9555, 0.6783], ["O", "2i", 0.3668, 0.9392, 0.2034], ["O", "2i", 0.3707, 0.6333, 0.1805], ["O", "2i", 0.4129, 0.7749, 0.9027], ["O", "2i", 0.4604, 0.7031, 0.4261]], "relaxed_in": "r²SCAN", "starting_structure": "a measured one from the Crystallography Open Database"}, "ground_state": {"method": "r²SCAN", "program": "dft", "energy_above_hull_meV_per_atom": 0, "magnetic_order": "none"}, "notes_on_the_results": {"notes": ["The bands are r²SCAN's, corrected by a fit to HSE06's own levels at 40 k-points. Near the edges the fit misses a point that is left out of it by about 2 meV, on average.", "The bands have a gap of 6.30 eV, against a gap of 5.08 eV in r²SCAN with spin–orbit coupling.", "Within 0.3 eV of their bottom, the conduction bands have minima at Γ (one valley).", "The sums count the calculated bands' states within 1.2 eV of the band edges, with BoltzTraP2's limit on the Fermi function's argument (fd._FD_XMAX) set to 60. For the second set, our script finds the mean squared velocity at each energy in bins of 0.005 meV, on up to eight randomly shifted k-meshes.", "BoltzTraP2 interpolated the bands from 548 k-points that symmetry leaves distinct, and misses further points near the edges by about 1 meV. The crystal's lattice planes lie up to 8.2 Å apart, so each k-point near a band edge was put on a line of 16 across the zone, at right angles to those planes. As a check, the sums were repeated with lines of half as many, and with a Fourier series that is smoother from one line to the next, each time with other random shifts. That changes the given tables of Seebeck coefficients and conductivities by 1% or less, with a coefficient's size taken as at least 86 μV/K and at most 500."]}, "run_times": {"this_property": ["r²SCAN+SOC single point with band energies, 11 runs (27 atoms, 36 k-points): from 25 s (bands at 7 k-points) to 2.4 min (bands at 82 k-points) on 16 vCPUs, summing to 12 min.", "Gaussian-process model of a hybrid's correction to the bands, 3 runs: 1 to 2 s each on 4 vCPUs (Intel Xeon), summing to 5 s.", "HSE06+SOC single point with band energies, 4 runs (27 atoms, 18 k-points, light settings): from 1.7 min (bands at 6 k-points) to 1.9 min (bands at 9 k-points) on 32 vCPUs (AMD EPYC), summing to 7.2 min.", "BoltzTraP2, band interpolation and Boltzmann transport, 3 runs (27 atoms, 12 bands): from 22 s (304 irreducible k-points) to 29 s (548 irreducible k-points) on 4 vCPUs (AMD EPYC), summing to 75 s.", "BoltzTraP2, band interpolation and search for valleys (27 atoms, 12 bands, 143 irreducible k-points): 4 s on 4 vCPUs (AMD EPYC).", "Together these used 7.3 vCPU-hours."]}}